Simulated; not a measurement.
{"formula": "Sc8PdIn3", "space_group": "P6_3mc", "property": "relaxed structure and formation energy", "method": {"name": "r²SCAN", "program": "dft", "known_error": "On alloys and other crystals with few anions or none in our tests, it missed measured formation enthalpies by 0.05 eV per atom and volumes by 1.5% on average. Its competing phases and elements may have used any of our builds. Put on one zero, their energies agreed within 0.13 meV per atom in nine of ten, but about one magnetic run in fifty ended in another state."}, "notes": ["A learned potential took the relaxation's first steps, and DFT finished it. No distortion of lower symmetry was looked for, except any that an order of spins or orbitals brings, so the crystal may be unstable against one.", "The hull is built from a list of measured and predicted phases of these elements, in the same method. Most of those were relaxed by a learned potential and then loosely by DFT, which in a few left the potential's cell as it was.", "In our tests the cohesive energies of 22 transition metals missed by 0.4 eV per atom on average, and a compound carries its elements' errors in proportion.", "The states at the Fermi level are averaged over about 0.1 eV.", "A label such as Sc1 counts that element's sites, in the structure's order.", "The formation energy is relative to hcp Sc (ferromagnetic in r²SCAN, unlike the real metal; the moments lower that metal by about 40 meV per Sc atom), fcc Pd (ferromagnetic in r²SCAN, unlike the real metal; the moments lower that metal by about 10 meV per Pd atom) and tetragonal In.", "Our list of phases has no other structure of this formula, so none was compared."], "caution": "Some of these results are doubtful; see the notes after them.", "values": {"formation_energy_eV_per_atom": -0.52, "energy_above_hull_meV_per_atom": 3, "cohesive_energy_eV_per_atom": 4.15, "band_gap_eV": 0.0, "states_at_fermi_level_per_eV_per_atom": 0.49, "unenhanced_sommerfeld_coefficient_mJ_per_K2_per_mol_of_atoms": 1.14, "density_g_per_cm3": 4.98, "volume_Å3_per_atom": 22.51, "magnetic_order": "antiferromagnetic", "kind_of_order_is_decided_in_this_method": true, "net_moment_μB_per_formula_unit": 0.0, "dimensions_of_bonding": 3, "is_polar": true, "nearest_neighbours_Å": {"Sc–Pd": 2.61, "Sc–In": 2.9, "Sc–Sc": 3.15}, "neighbours": {"Sc1": "8 Sc (2 at 3.20, 3 at 3.34 and 3 at 3.44 Å) and 6 In (3 at 3.22 and 3 at 3.25 Å)", "Sc2": "1 Pd at 2.61 Å, 3 In at 2.99 Å and 9 Sc (3 at 3.36, 3 at 3.38 and 3 at 3.55 Å)", "Sc3": "1 Pd at 2.73 Å, 4 In (2 at 2.90, 1 at 3.07 and 1 at 3.34 Å) and 7 Sc at 3.15 to 3.55 Å [distorted anticuboctahedron]", "Sc4": "1 Pd at 2.85 Å, 4 In (2 at 3.11 and 2 at 3.50 Å) and 8 Sc at 3.15 to 3.38 Å", "Pd": "7 Sc (1 at 2.61, 3 at 2.73 and 3 at 2.85 Å)", "In": "11 Sc at 2.90 to 3.50 Å"}, "lowest_mixture_of_other_formulas": [{"formula": "Sc2In", "space_group": "P6_3/mmc", "share_of_atoms": 0.75, "formation_energy_eV_per_atom": -0.477, "structure_is_from": "the Materials Project"}, {"formula": "Sc2Pd", "space_group": "Fd-3m", "share_of_atoms": 0.25, "formation_energy_eV_per_atom": -0.662, "structure_is_from": "the Materials Project"}], "energy_above_that_mixture_meV_per_atom": 3}, "structure": {"cell": {"a": 9.866, "c": 6.407}, "sites": [["Sc", "2a", 0, 0, 0], ["Sc", "2b", "1/3", "2/3", 0.1242], ["Sc", "6c", 0.1747, 0.8253, 0.7672], ["Sc", "6c", 0.4765, 0.5235, 0.4881], ["Pd", "2b", "1/3", "2/3", 0.7166], ["In", "6c", 0.1644, 0.8356, 0.2459]], "relaxed_in": "r²SCAN", "before_relaxation": {"source": "a guess, made by putting other elements into another crystal's structure, and relaxing or resizing it with learned potentials", "space_group": "P6_3mc", "cell": {"a": 9.877, "c": 6.404}, "sites": [["Sc", "2a", 0, 0, 0], ["Sc", "2b", "1/3", "2/3", 0.1188], ["Sc", "6c", 0.1758, 0.8242, 0.7656], ["Sc", "6c", 0.4773, 0.5227, 0.4825], ["Pd", "2b", "1/3", "2/3", 0.711], ["In", "6c", 0.1647, 0.8353, 0.2434]]}}, "notes_on_the_results": {"notes": ["The relaxed crystal is itself among the listed phases, one built by analogy with a form of Lu₈CoIn₃.", "DFT often gives a metal weak moments that the real one lacks, so this one's may not be real."]}, "run_times": {"relaxation_and_ground_state": ["The learned potential PET-MAD, first guess at the structure, which DFT may not use (24 atoms): 15 s on 4 vCPUs (AMD EPYC).", "r²SCAN single point, 2 runs (24 atoms): 22 s (96 k-points, light settings) and 59 s (36 k-points, spin-polarised) on 4 vCPUs (AMD EPYC).", "r²SCAN single point, 10 runs (spin-polarised): from 36 s (24 atoms, 72 k-points, light settings) to 9.5 min (48 atoms, 144 k-points) on 16 vCPUs, summing to 35 min.", "r²SCAN relaxation (24 atoms, 96 k-points, spin-polarised, 5 steps): 1.9 min on 16 vCPUs (Intel Xeon).", "r²SCAN single point with band energies (48 atoms, 144 k-points, bands at 64 k-points, spin-polarised): 10 min on 16 vCPUs (Intel Xeon).", "Together these used 13 vCPU-hours."]}}